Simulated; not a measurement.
{"formula": "Cd6PdO8", "space_group": "Fm-3m", "property": "refractive index and optical absorption", "method": {"name": "r²SCAN by independent particles, moved to HSE06's gap, without excitons, local fields, phonons or spin–orbit coupling", "program": "dft", "known_error": "In our tests on 54 crystals with direct gaps over 1.2 eV, it missed the refractive index measured below the gap by 3% on average, while Abbe numbers were about a quarter too high, and absorption near the edge was often only half the measured."}, "notes": ["The onsets share the error of HSE06's gap. We have no test on such crystals, and in our tests on nine compounds of Pd, Pt or Ir without moments, none an oxide, fluoride or chloride, HSE06 missed the measured gap by 0.3 eV on average, either way.", "The remaining notes are on the crystal's structure and ground state.", "The gap of an oxide of Zn, Cd, In or tetravalent Sn in r²SCAN is often half the real one."], "caution": "Some of these results are doubtful; see the notes after them.", "values": {"refractive_index_at_long_wavelengths": 2.26, "electronic_permittivity": 5.1, "refractive_index_at_589_nm": 2.38, "abbe_number": null, "onset_of_direct_absorption_at_1_per_μm_eV": 3.24, "onset_above_band_gap_eV": 1.71, "onset_of_direct_absorption_at_10_per_μm_eV": 3.63, "direct_absorption_at_589_nm_per_μm": 0, "efficiency_of_an_ideal_solar_cell_0.5_μm_thick_by_direct_absorption_percent": 1.7}, "structure": {"cell": {"a": 9.314}, "sites": [["Cd", "24d", 0, 0.25, 0.25], ["Pd", "4a", 0, 0, 0], ["O", "8c", 0.25, 0.25, 0.25], ["O", "24e", 0.217, 0, 0]], "relaxed_in": "r²SCAN", "starting_structure": "a calculated one, made by putting other elements into a structure from the Materials Project or the Crystallography Open Database and relaxing it with the learned potential PET-OMat"}, "ground_state": {"method": "r²SCAN", "program": "dft", "energy_above_hull_meV_per_atom": 0, "magnetic_order": "none"}, "notes_on_the_results": {"notes": ["Every transition is moved up by 0.95 eV, which makes the least direct gap 1.52 eV, as in HSE06. That is also its band gap.", "The transition across r²SCAN's least direct gap, at Γ, is forbidden or nearly so: its Kane energy 2|p|²/m is under 0.01 eV. The first transition at that point whose mean Kane energy is 1 eV or more lies 1.73 eV higher.", "Direct absorption that is under 1 per μm, but can still matter in a thick piece, begins at the least direct gap of 1.52 eV.", "Up to 9 eV, the mean ε₂, smoothed by 0.1 eV, has peaks of 4.5 at 4.3 eV, 8.6 at 4.9 eV, 7.7 at 5.8 eV and 4.0 at 8.4 eV.", "The index rises by 0.1073 from 656 to 486 nm, for an Abbe number of 12.9, which doesn't count, since the crystal absorbs at or near those wavelengths.", "Sunlight (AM1.5G) offers 28.2 mA/cm² above the band gap of 1.52 eV, of which a film 500 nm thick on a mirror, with no reflection at its front, absorbs 1.6. With only the radiative loss of a perfect absorber with that gap, a film's efficiency would be 1.7%. That is as uncertain as the absorption near the edge.", "The shift exceeds the gap that it corrects, so the strength of the absorption near the edge is uncertain."]}, "run_times": {"this_property": ["HSE06 single point (15 atoms, 4×4×4 k-mesh): 16 s on 16 vCPUs (AMD EPYC).", "r²SCAN single point with independent-particle optics (15 atoms, 6×6×6 k-mesh, 143 bands, k·p interpolation between the k-points): 88 s on 4 vCPUs (Intel Xeon).", "r²SCAN single point with independent-particle optics (15 atoms, 6×6×6 k-mesh, 1 k-point for the optics, 25 empty bands): 26 s on 4 vCPUs (Intel Xeon).", "Together these used 12 vCPU-minutes."]}}